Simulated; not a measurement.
{"formula": "NaCuZr2Se5", "space_group": "Cmcm", "property": "refractive index and optical absorption", "method": {"name": "r²SCAN by independent particles, moved to HSE06's gap, without excitons, local fields, phonons or spin–orbit coupling", "program": "dft", "known_error": "In our tests on 54 crystals with direct gaps over 1.2 eV, it missed the refractive index measured below the gap by 3% on average, while Abbe numbers were about a quarter too high, and absorption near the edge was often only half the measured."}, "notes": ["The onsets share the error of HSE06's gap. In our tests on nine compounds of Cu with an early transition metal, HSE06 was usually too wide, by 0.3 eV on average, and in two such oxides of Ag it was within 0.25.", "The remaining notes are on the crystal's structure and ground state.", "r²SCAN puts Cu's and Ag's filled d levels too high, so such a compound's gap is typically 0.6 to 1.1 eV too narrow, and can close."], "caution": "Some of these results are doubtful; see the notes after them.", "values": {"refractive_index_at_long_wavelengths": 2.98, "electronic_permittivity": 8.85, "refractive_index_at_589_nm": 3.58, "refractive_index_at_589_nm_by_polarisation": {"along a": 3.53, "along b": 2.97, "along c": 4.13}, "birefringence_at_long_wavelengths": 0.509, "birefringence_at_589_nm": 1.166, "abbe_number": null, "onset_of_direct_absorption_at_1_per_μm_eV": 1.45, "onset_above_band_gap_eV": 0.35, "onset_of_direct_absorption_at_10_per_μm_eV": 2.18, "direct_absorption_at_589_nm_per_μm": 9.8, "efficiency_of_an_ideal_solar_cell_0.5_μm_thick_by_direct_absorption_percent": 23.0}, "structure": {"cell": {"a": 3.825, "b": 13.764, "c": 16.438}, "sites": [["Na", "4c", 0, 0.028, 0.25], ["Cu", "4c", 0, 0.3134, 0.25], ["Zr", "8f", 0, 0.2137, 0.599], ["Se", "4c", 0, 0.7021, 0.25], ["Se", "8f", 0, 0.1558, 0.0578], ["Se", "8f", 0, 0.4179, 0.1329]], "relaxed_in": "r²SCAN", "starting_structure": "a guess, made by putting other elements into another crystal's structure, and relaxing or resizing it with learned potentials"}, "ground_state": {"method": "r²SCAN", "program": "dft", "energy_above_hull_meV_per_atom": 0, "magnetic_order": "none"}, "notes_on_the_results": {"notes": ["Every transition is moved up by 0.46 eV, which makes the least direct gap 1.16 eV, as in HSE06. The band gap in HSE06 is 1.10 eV, and without phonons nothing is absorbed between the two.", "The transition across r²SCAN's least direct gap, at Γ, is forbidden or nearly so: its Kane energy 2|p|²/m is under 0.01 eV. The first transition at that point whose mean Kane energy is 1 eV or more lies 0.90 eV higher.", "Some polarisation reaches 1 per μm at 1.42 eV, and at 1.72 eV all of them do, a spread of 0.29 eV. By axis, it is first reached at 1.42 eV along a, 1.71 eV along b and 1.71 eV along c.", "Up to 8 eV, the mean ε₂, smoothed by 0.1 eV, has peaks of 14 at 2.8 eV and 8.4 at 6.0 eV.", "Light of 589 nm lies above the direct gap, so the index there is the real part of a complex one, which we haven't tested and which can change fast with the wavelength. The mean index rises by 0.7493 from 656 to 486 nm, for an Abbe number of 3.4, which doesn't count, since the crystal absorbs at or near those wavelengths.", "Sunlight (AM1.5G) offers 44.2 mA/cm² above the band gap of 1.10 eV, of which a film 500 nm thick on a mirror, with no reflection at its front, absorbs 31.2 by direct transitions. With only the radiative loss of a perfect absorber with that gap, a film's efficiency would be 23.0%.", "Spin–orbit coupling, which is left out, narrows the band gap by 0.05 eV, and may move the onsets by as much."]}, "run_times": {"this_property": ["HSE06 single point with band energies (18 atoms, 40 k-points, bands at 4 k-points): 34 s on 32 vCPUs (Intel Xeon).", "HSE06 single point (18 atoms, 40 k-points): 25 s on 32 vCPUs (Intel Xeon).", "r²SCAN single point with independent-particle optics (18 atoms, 96 k-points, 232 bands, k·p interpolation between the k-points): 4.0 min on 4 vCPUs (Intel Xeon).", "r²SCAN single point with independent-particle optics (18 atoms, 96 k-points, 1 k-point for the optics, 47 empty bands): 1.7 min on 4 vCPUs (Intel Xeon).", "Together these used 54 vCPU-minutes."]}}